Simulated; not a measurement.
{"formula": "VCrNi14", "space_group": "P4/mmm", "property": "magnetic ground state among collinear orders", "method": {"name": "r²SCAN", "program": "dft", "known_error": "On metals of V to Ni other than oxides and halides in our tests, it told rightly whether a magnet has a net moment or is an antiferromagnet in 82 of 96, made strong magnets' net moments 14% too large on average, and gave moments to 13 of 22 that have no magnetic order. Its competing phases and elements may have used any of our builds. Put on one zero, their energies agreed within 0.13 meV per atom in nine of ten, but about one magnetic run in fifty ended in another state."}, "notes": ["The moments are spins alone, and a site's is that within a sphere whose radius is about 0.4 of its atom's shortest bond.", "A label such as Ni1 counts that element's sites, in the structure's order.", "Moments that are too large can reverse the polarisation's sign, as they do in iron.", "r²SCAN puts the magnetic metals Cr, Fe and Co too low in energy beside many of their compounds, so one that has been made can seem unstable, most of all where that element is among its competing phases.", "In our tests r²SCAN made most magnetic metals' net moments too large, a few by over half. A weak moment can be several times too large, and even a large one may not be real."], "caution": "Some of these results are doubtful; see the notes after them.", "values": {"magnetic_order": "ferrimagnetic", "kind_of_order_is_decided_in_this_method": false, "net_moment_μB_per_formula_unit": 8.09, "magnetisation_T": 0.55, "site_moments_μB": {"V": -0.88, "Cr": 2.4, "Ni1": 0.64, "Ni2": 0.78, "Ni3": 0.73, "Ni4": 0.29, "Ni5": 0.47}, "spin_polarisation_at_fermi_level_percent": -56, "list_of_orders": [{"order": "the ground state's order (spins opposed in all of the Ni1–V pairs at 3.50 Å, none of the Cr–Ni2 pairs at 3.50 Å, all of the Cr–V pairs at 3.50 Å, none of the Ni1–Ni2 pairs at 3.50 Å, none of the Cr–Cr pairs at 4.95 Å and none at 7.00 Å)", "energy_meV_per_magnetic_atom": 0}, {"order": "spins opposed in all of the Ni1–V pairs at 3.50 Å, all of the Cr–Ni2 pairs at 3.50 Å, none of the Cr–V pairs at 3.50 Å, none of the Ni1–Ni2 pairs at 3.50 Å, none of the Cr–Cr pairs at 4.95 Å and none at 7.00 Å (0.4 μB on V)", "energy_meV_per_magnetic_atom": 1.6}, {"order": "spins opposed in all of the Ni1–V pairs at 3.50 Å, none of the Cr–Ni2 pairs at 3.50 Å, half of the Cr–V pairs at 3.50 Å, half of the Ni1–Ni2 pairs at 3.50 Å, half of the Cr–Cr pairs at 4.95 Å and 2/3 at 7.00 Å (0.2 μB on V)", "energy_meV_per_magnetic_atom": 51}]}, "structure": {"cell": {"a": 4.953, "c": 6.998}, "sites": [["V", "1a", 0, 0, 0], ["Cr", "1c", 0.5, 0.5, 0], ["Ni", "1b", 0, 0, 0.5], ["Ni", "1d", 0.5, 0.5, 0.5], ["Ni", "2e", 0, 0.5, 0.5], ["Ni", "2f", 0, 0.5, 0], ["Ni", "8r", 0.2493, 0.2493, 0.2518]], "relaxed_in": "r²SCAN", "starting_structure": "a calculated one from the Alexandria database"}, "ground_state": {"method": "r²SCAN", "program": "dft", "energy_above_hull_meV_per_atom": 29}, "notes_on_the_results": {"notes": ["By their coarse meshes of k-points, the list's energies can be several meV off.", "The polarisation is averaged over about 0.1 eV, and is negative since it favours the minority spin.", "The magnetic order is undecided, since the lowest states are too close to rank with confidence. One of them has a net moment of 3.4 μB per formula unit, and the values are for another. Spins are parallel out to 2.48 Å, and opposed in all of the Ni1–V pairs at 3.50 Å and in all of the Cr–V pairs at 3.50 Å. That leaves out the Ni atoms with smaller moments.", "This is the lowest state found from 11 collinear starts. The list's distances and energies, per magnetic atom, are from rougher runs with fewer k-points, on the structure relaxed from parallel spins. Some spins of a parallel start turned over by themselves, so there is no relaxed parallel state to compare with. The list leaves out further states, from +62 up. The atoms that count as magnetic here are all of the V, all of the Cr and 2/7 of the Ni."]}}